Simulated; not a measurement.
{"material": "amorphous Si₂₆Ag₂₃Se₅₁", "family": "infrared chalcogenide glasses", "design": {"base": "Se", "second": "Si", "second_percent": 26, "third": "Ag", "third_percent": 23, "fourth": null, "fourth_percent": 0}, "nominal_atomic_percent": {"Ag": 23.0, "Se": 51.0, "Si": 26.0}, "method": "The learned potential PET-MAD-S 1.6 cooled 6 melts of about 100 atoms (starting temperature 1500 to 1800 K) at 16 to 20 K/ps, under 1 GPa and with its pressure corrected to DFT's, to 45% of their starting temperature, and then to 300 K in a few ps. r²SCAN+rVV10 then relaxed each glass's atoms and volume at 0 K. The melts were cooled under a load, which was chosen to bring six trial glasses near their measured densities. So fast a quench leaves more disorder than a real glass has, and the composition may really crystallise or unmix. VASP then calculated the cells in r²SCAN+rVV10 at one k-point, without spin. A cell counts as relaxed if no force is over 0.15 eV/Å. A learned potential proposes how the ions follow a strain or a field, and directions in which it slides are pinned. That can leave one cell's modulus a fifth too high. The moduli are Voigt's averages, an upper bound. Neighbours are counted within 0.4 Å of the sum of their covalent radii but not across four-membered rings, and their means are over the atoms. The mean bond length averages each kind of bond's median. The formation energy is from the elements' crystals and molecules, whose runs had their own cutoff and k-meshes, with no correction. The electrons' responses are plain r²SCAN's. The spectrum is of independent electrons on a finer mesh, with the empty bands raised by HSE06's shift. Tauc's line is fitted where α is 100,000 to 400,000 per cm. The index is at 1550 nm, from that spectrum alone. The index leaves out the defects' absorption, below the Tauc gap or under 0.25 eV in r²SCAN. A nearly gapless cell's index can be a fifth from the others'.", "check_against_measurements": {"summary": "Against measurements on chalcogenide films and glasses, this method's mean error, and its root-mean-square error in a change, were: density 3% low and 4% (32 cases, and 1 with no value); Young's modulus 14% low and 20% (32 cases); index 7% high and 11% (18 cases); dielectric constant κ 4% high and 24% (8 cases, and 2 with no value); Tauc gap 22% low and 29% (27 cases). Over amorphous materials of all sorts, they were 1% high and 2% for 50 bond lengths, and 1% high and 13% for 53 coordination numbers. Between like materials the Tauc gap did no better than predicting no change. There were too few cases to judge dielectric constant κ. No formation energy or thermal conductivity was compared.", "properties": {"density": {"bar": "met", "least_change_taken_as_resolved": "10%"}, "Young's modulus": {"bar": "missed, with an error in a change of 20%, against a bar of 13% and 44% for predicting no change", "least_change_taken_as_resolved": "22%"}, "refractive index": {"bar": "missed, with an error in a change of 11%, against a bar of 3.5% and 22% for predicting no change", "least_change_taken_as_resolved": "13%"}, "mean bond length": {"bar": "missed, with an error in a change of 2.7% among films, against a bar of 2% and 22% for predicting no change", "least_change_taken_as_resolved": "4%"}, "mean coordination number": {"bar": "missed, with an error in a change of 13% (15% among films), against a bar of 10% and 69% for predicting no change", "least_change_taken_as_resolved": "17%"}}, "failed": {"Tauc gap, between like materials": "an error in a change of 29%, against a bar of 9% and 24% for predicting no change"}}, "remarks": ["Tauc's line is fitted to the cells' mean r²SCAN spectrum of independent electrons, raised by that much, where α is 100,000 to 400,000 cm⁻¹."], "density_g_per_cm3": {"mean": 4.903, "standard_error": 0.041, "cells": 6}, "youngs_modulus_gpa": {"mean": 31.337, "standard_error": 0.952, "cells": 6}, "refractive_index": {"mean": 2.67, "standard_error": 0.027, "cells": 4}, "static_dielectric_constant": {"mean": 11.517, "standard_error": 0.323, "cells": 4}, "tauc_gap_ev": {"mean": 1.657, "standard_error": 0.051, "cells": 4}, "mean_coordination": {"mean": 3.747, "standard_error": 0.025, "cells": 6}, "mean_bond_length_angstrom": {"mean": 2.526, "standard_error": 0.004, "cells": 6}, "formation_energy_ev_per_atom": {"mean": -0.235, "standard_error": 0.003, "cells": 6}, "reuss_lower_bound_on_youngs_modulus_gpa": 29.649, "neighbours": {"Ag": {"Ag": {"number": 1.594, "median_distance_angstrom": 2.927}, "Se": {"number": 3.036, "median_distance_angstrom": 2.706}, "Si": {"number": 0.341, "median_distance_angstrom": 2.495}}, "Se": {"Ag": {"number": 1.369, "median_distance_angstrom": 2.706}, "Si": {"number": 1.637, "median_distance_angstrom": 2.305}}, "Si": {"Ag": {"number": 0.301, "median_distance_angstrom": 2.495}, "Se": {"number": 3.212, "median_distance_angstrom": 2.305}, "Si": {"number": 0.603, "median_distance_angstrom": 2.366}}}, "spectrum": {"note": "Near and below the gap it includes the defect states that so fast a quench leaves.", "photon_energy_ev": [0.7, 1.2, 1.7, 2.2, 2.7, 3.2, 3.7, 4.2, 4.7], "epsilon_2": [0.102, 0.232, 0.6, 1.584, 3.197, 4.993, 6.457, 7.51, 8.215]}, "notes_on_the_results": {"remarks": ["HSE06's highest filled and lowest empty levels at Γ, which may be a defect's, lie 1.23, 0.62, 1.34, 1.36 eV apart in the cells. It puts the six levels on each side of the gap 0.52 eV further apart, on average, than r²SCAN does.", "The cells' own indices are 2.601, 2.682, 2.730, 2.665, and those cells' mean density is 4.886 g/cm³."]}, "run_times": ["melt and quench on the learned potential PET-MAD-S 1.6 (with VASP's single points, to correct its pressure), 6 runs (96 to 104 atoms): 6,515 to 7,176 s each on 4 vCPUs (AMD EPYC).", "r²SCAN+rVV10 relaxation in VASP, 6 runs (96 to 104 atoms): 621 to 1,880 s each on 16 vCPUs (AMD EPYC, Intel Xeon).", "r²SCAN response to a field in VASP, 4 runs (96 to 104 atoms): 2,397 to 3,688 s each on 16 vCPUs (AMD EPYC).", "r²SCAN+rVV10 force constants in VASP, 4 runs (96 to 104 atoms): 542 to 699 s each on 16 vCPUs (AMD EPYC).", "r²SCAN+rVV10 elastic constants in VASP, 6 runs (96 to 104 atoms): 767 to 1,086 s each on 16 vCPUs (AMD EPYC, Intel Xeon).", "HSE06 levels in VASP, 4 runs (96 to 104 atoms): 183 to 282 s each on 16 vCPUs (AMD EPYC, Intel Xeon).", "r²SCAN optical spectrum in VASP, 4 runs (96 to 104 atoms): 497 to 859 s each on 16 vCPUs (AMD EPYC)."]}